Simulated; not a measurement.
{"formula": "ErPtIn", "space_group": "P-62m", "property": "surface energy and work function", "of": {"face": "(1 0 -1 0)", "termination": "Er, with Pt at 0.47 Å beneath it as cut"}, "method": {"name": "r²SCAN on a slab", "program": "our DFT code", "known_error": "In our r²SCAN tests, work functions were 0.2 eV too low on average and up to 0.7 (37 faces of 16 crystals), and five elements' mean surface energies within 21% of measurement; compounds' are untested."}, "notes": ["The surface stress is rough: in our test on one face of a metal, it went from 0.8 to 1.9 N/m with the mesh and the thickness.", "The cut breaks 13.8 Er–In (3.16 Å), 13.8 Er–Pt (2.99 Å) and 6.9 Pt–In (2.84 Å) bonds per nm², for the two new faces together.", "The slab is bare and stoichiometric. A learned potential (PET-OMat) chose its cut and starting positions, from which r²SCAN relaxed it. A reconstruction may have been missed, and no other thickness was tried.", "The values leave out spin–orbit coupling.", "The remaining notes are on the crystal's structure and ground state.", "Er is calculated as trivalent, with its 4f electrons held in the core, so their moment and levels are left out. Its PAW file is pslibrary's, regenerated with an added f projector that was set by agreement with VASP.", "The ground state's values with spin–orbit coupling are our DFT code's without it, plus the changes that VASP finds in r²SCAN, since our DFT code can't add it with our PAW files that hold 4f electrons in the core."], "caution": "The crystal's structure or ground state is in some doubt; see the notes after the results.", "values": {"surface_energy_J_per_m2": 1.45, "work_function_eV": 3.67, "tensile_surface_stress_averaged_over_directions_N_per_m": 1.1, "outer_atoms_move_out_from_slab_middle_A": {"Er": -0.26}}, "structure": {"cell": {"a": 7.597, "c": 3.804}, "sites": [["Er", "3f", 0.4054, 0, 0], ["Pt", "1a", 0, 0, 0], ["Pt", "2d", "1/3", "2/3", 0.5], ["In", "3g", 0.7382, 0, 0.5]], "relaxed_in": "r²SCAN", "starting_structure": "a measured one from the Crystallography Open Database", "slab": {"atoms": 18, "thickness_A": 13.2, "surface_cell": {"a": 3.8, "b": 7.6, "gamma": 90.0}}}, "ground_state": {"method": "r²SCAN", "program": "our DFT code", "energy_above_hull_meV_per_atom": 0, "magnetic_order_without_4f_moments": "none"}, "notes_on_the_results": {"notes": ["The remaining notes are on the crystal's structure and ground state.", "Learned potentials relaxed some other structures of this formula and put them higher, and DFT didn't calculate them, so one may still be lower."]}, "run_times": {"this_property": ["The learned potential PET-OMat, first guess at the structure, which DFT may not use (9 atoms): 13 s on 4 vCPUs (Intel Xeon).", "The learned potential PET-OMat, screening and relaxations of candidate slabs, 3 runs (at most 112 atoms): from 22 s (1 face) to 3.8 min (10 faces) on 16 vCPUs, summing to 4.8 min.", "Our DFT code, r²SCAN relaxation in a fixed cell, 4 runs (cell with vacuum): from 27 s (27 atoms, 25 k-points, 4 steps) to 5.3 min (72 atoms, 15 k-points, 5 steps) on 16 vCPUs (AMD EPYC), summing to 7.4 min.", "Our DFT code, r²SCAN single point, 5 runs: from 32 s (18 atoms, 120 k-points, cell with vacuum) to 6.2 min (72 atoms, 28 k-points, cell with vacuum) on 16 vCPUs (AMD EPYC), summing to 11 min.", "Our DFT code, r²SCAN single point, 3 runs (9 atoms): from 31 s (1,152 k-points) to 1.9 min (1,225 k-points) on 4 vCPUs (AMD EPYC), summing to 4.2 min.", "Together these used 6.5 vCPU-hours.", "These runs were for 4 cuts of its faces together."]}}